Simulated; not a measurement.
{"formula": "RaCoTeO6", "space_group": "C2", "property": "refractive index and optical absorption", "method": {"name": "r²SCAN+U by independent particles, moved to HSE06's gap, without excitons, local fields, phonons or spin–orbit coupling", "program": "dft", "known_error": "We have no test on magnets, and in our tests on 54 other crystals with direct gaps over 1.2 eV, it missed the refractive index measured below the gap by 3% on average."}, "notes": ["In a magnet one shift for all transitions is crude, and those within an ion's own shell, which colour many such crystals, are missing. If p, d or f levels of Te form a band edge, spin–orbit coupling mixes them, which can brighten a weak or forbidden transition, though not one that parity forbids, and can shrink the spread between polarisations.", "The onsets share the error of HSE06's gap. In our tests on 44 magnetic insulators of 3d metals, HSE06 missed the measured gap, mostly an edge of absorption, by 0.7 eV on average, and was usually too wide.", "The remaining notes are on the crystal's structure and ground state.", "The crystal's structure is within 0.1 Å of space group P312.", "Nearly all the compounds of Ra from which the hull is built are copies of like elements' compounds, so a missing competing phase is likelier than usual.", "In our tests on oxides, the gap in r²SCAN with a U missed measured ones by 0.5 eV on average, and was about as often too wide as too narrow.", "r²SCAN+U can choose the wrong magnetic order, or give one to a crystal that really has none.", "With a U, an order of the d orbitals can distort a crystal far more than it really does."], "caution": "The crystal's structure or ground state is in some doubt; see the notes after the results.", "structure": {"cell": {"a": 5.101, "b": 8.762, "c": 6.015, "beta": 90.54}, "sites": [["Ra", "2a", 0, 0, 0], ["Co", "2b", 0, 0.6701, 0.5], ["Te", "2b", 0, 0.3329, 0.5], ["O", "4c", 0.1097, 0.5032, 0.6806], ["O", "4c", 0.1888, 0.8024, 0.6799], ["O", "4c", 0.1976, 0.1918, 0.681]], "relaxed_in": "r²SCAN+U (U = 2.3 eV on Co)", "starting_structure": "a guess, made by putting other elements into another crystal's structure, with its cell estimated from like compounds, by learned potentials and a fit to DFT's volumes"}, "values": {"refractive_index_at_long_wavelengths": 2.07, "electronic_permittivity": 4.28, "refractive_index_at_589_nm": 2.18, "refractive_index_at_589_nm_by_polarisation": {"at 13° from c": 2.06, "at 13° from a": 2.21, "along b": 2.25}, "birefringence_at_long_wavelengths": 0.142, "birefringence_at_589_nm": 0.19, "abbe_number": 12, "onset_of_direct_absorption_at_1_per_μm_eV": 3.17, "onset_above_band_gap_eV": 0.02, "onset_of_direct_absorption_at_10_per_μm_eV": 3.47, "direct_absorption_at_589_nm_per_μm": 0, "efficiency_of_an_ideal_solar_cell_0.5_μm_thick_by_direct_absorption_percent": 2.9}, "ground_state": {"method": "r²SCAN+U", "program": "dft", "energy_above_hull_meV_per_atom": 4, "magnetic_order": "antiferromagnetic"}, "notes_on_the_results": {"notes": ["Every transition is moved up by 1.22 eV, which makes the least direct gap 3.15 eV, as in HSE06. That is also its band gap.", "The transition across r²SCAN+U's least direct gap is weak: its Kane energy 2|p|²/m is 0.07 eV, as a mean over polarisations. No transition at that point up to 3.0 eV higher has a mean Kane energy of 1 eV.", "Some polarisation reaches 1 per μm at 3.15 eV, and at 3.31 eV all of them do, a spread of 0.15 eV. The first polarisation lies at 3° from a and the last at 9° from c, 77° apart.", "Up to 10 eV, the mean ε₂, smoothed by 0.1 eV, has peaks of 5.0 at 4.2 eV, 3.7 at 6.3 eV and 1.6 at 9.0 eV.", "Sunlight (AM1.5G) offers 1.2 mA/cm² above the band gap of 3.15 eV, of which a film 500 nm thick on a mirror, with no reflection at its front, absorbs 1.1. With only the radiative loss of a perfect absorber with that gap, a film's efficiency would be 2.9%.", "The remaining notes are on the crystal's structure and ground state.", "The crystal's relaxation began in space group P312 with 9 atoms in the primitive cell, and didn't keep that symmetry."]}, "run_times": {"this_property": ["HSE06 single point with band energies (18 atoms, 36 k-points, bands at 4 k-points, spin-polarised): 1.8 min on 32 vCPUs (Intel Xeon).", "r²SCAN+U single point with independent-particle optics, 2 runs (18 atoms, 180 k-points, spin-polarised): 2.6 min (1 k-point for the optics, 47 empty bands) and 22 min (77 empty bands, k·p interpolation between the k-points) on 16 vCPUs (Intel Xeon).", "Together these used 7.5 vCPU-hours."]}}